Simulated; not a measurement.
{"formula": "BaGa2Ge2", "space_group": "Cmcm", "property": "orbital make-up of the electronic states", "method": {"name": "r²SCAN, with Löwdin's projections of the states", "program": "our DFT code", "known_error": "In our tests on 61 crystals, our DFT code and VASP agreed within 0.05 eV on a centre and 1 point on a share nine times in ten, but another choice of orbitals often changes a share by 10 to 60% of itself, and typically moves a centre by 0.1 eV, or by 0.3 for an early metal's d and 0.7 for a metal's p."}, "notes": ["Our DFT code projects the states on free atoms' orbitals, made orthogonal by Löwdin's method, and our own script averages over energy, so counts and shares are approximate.", "A shell's centre is the mean energy of the middle 80% of its filled states, over all its element's atoms, and its marks are the means around their 10% and 90% points. Its count includes its share of the bonds, so a formally empty shell has one too.", "Energies are from the Fermi level, and states are counted down to −17 eV. A shell may have gaps between its marks, so its centre is a mean and needn't be a level. Weight in a distant band can pull a mark far out, and the centre too.", "Densities of states are of both spins, and are converged to about 5%, except beside narrow peaks and in dips. Those at the Fermi level are averaged over about 0.1 eV, so beside a steep edge they take in its tail.", "The rest of the states lies in shells that aren't named, such as most elements' outer s, or in no orbital, as between the atoms. Most metals' empty p shells aren't projected on, so their neighbours' counts and shares take in part of that weight.", "The empty d shell of Ba is projected on for the shares, and not for the counts.", "The d shell of Ba is wide enough to take in part of the neighbours' states, so its weight at the Fermi level can be too high.", "These states are calculated without spin–orbit coupling, which would split Ba 5p."], "caution": "The crystal's structure or ground state is in some doubt; see the notes after the results.", "structure": {"cell": {"a": 4.389, "b": 10.817, "c": 10.184}, "sites": [["Ba", "4c", 0, 0.0878, 0.25], ["Ga", "8f", 0, 0.3874, 0.0335], ["Ge", "8f", 0, 0.1995, 0.6246]], "relaxed_in": "r²SCAN", "starting_structure": "a calculated one, made by putting other elements into a structure from the Materials Project or the Crystallography Open Database and relaxing it with the learned potential PET-OMat"}, "values": {"filled_shells": {"Ba 5p": {"electrons_per_atom": 5.9, "centre_eV": -14.37, "lower_mark_eV": -14.5, "upper_mark_eV": -13.5}, "Ga 4s": {"electrons_per_atom": 1.1, "centre_eV": -6.92, "lower_mark_eV": -10.5, "upper_mark_eV": -3.1}, "Ga 4p": {"electrons_per_atom": 2.2, "centre_eV": -3.68, "lower_mark_eV": -9.9, "upper_mark_eV": -1.0}, "Ge 4s": {"electrons_per_atom": 1.4, "centre_eV": -8.83, "lower_mark_eV": -11.3, "upper_mark_eV": -4.1}, "Ge 4p": {"electrons_per_atom": 3.0, "centre_eV": -3.3, "lower_mark_eV": -8.2, "upper_mark_eV": -1.1}}, "states_at_the_fermi_level_per_eV_per_atom": 0.11, "mean_states_per_eV_per_atom_in_ranges_from_the_fermi_level": {"−1.5 to 0 eV": 0.29, "−0.3 to 0 eV": 0.11, "0 to 0.3 eV": 0.14, "0 to 1.5 eV": 0.4}, "shares_at_the_fermi_level_percent": {"Ga 4p": 40, "Ge 4p": 31, "Ba 5d": 12, "Ge 4s": 7, "Ga 4s": 5, "the rest": 5}, "states_at_the_fermi_level_per_eV_per_atom_of_its_element": {"Ba 5d": 0.068, "Ga 4s": 0.014, "Ga 4p": 0.11, "Ge 4s": 0.019, "Ge 4p": 0.086}}, "ground_state": {"method": "r²SCAN", "program": "our DFT code", "energy_above_hull_meV_per_atom": 20, "magnetic_order": "none"}, "notes_on_the_results": {"notes": ["Within 1.5 eV of the Fermi level the density of states, per eV and atom and averaged over about 0.1 eV, is highest (0.73) at +0.95 eV. Within 1.5 eV of the Fermi level it is lowest (0.098) at −0.10 eV.", "The remaining notes are on the crystal's structure and ground state.", "The crystal lies 20 meV per atom above another structure of this formula, one built by analogy with a form of BaAl₂Ge₂, in space group Pnma."]}, "run_times": {"this_property": ["Our DFT code, r²SCAN single point with density of states, 2 runs (10 atoms, 324 k-points, 1,792-point k-mesh for the density of states): 33 to 40 s each on 16 vCPUs (AMD EPYC).", "Of these, the runs added for the analysis of the shells (methods run: r²SCAN) used 8.8 vCPU-minutes.", "Of these, the runs added for the analysis of the Fermi level (methods run: r²SCAN) used 11 vCPU-minutes.", "A calculation may also rest on runs that weren't added for it."]}}